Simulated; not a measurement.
{"formula": "GaAl7N8", "space_group": "Cm", "property": "a dopant's or impurity's charge states, levels and formation energy", "of": {"defect": "C on N's site", "site": ["N", "2a", 0.8052, 0, 1]}, "series": ["Guests on N's site in GaAl7N8 (Cm)", "C on N's site in different crystals"], "results": {"r²SCAN": {"method": {"name": "r²SCAN supercell at one k-point, searched from several starting structures in PBEsol, corrected for its size, and set against HSE06's band edges, with the energies of the states that are stable or nearly so from a larger supercell of 128 atoms", "program": "VASP 6.6.1 for the supercells and the alignment of the band edges, and our DFT code for the host's permittivities, gap in HSE06 and competing phases, with our own scripts for the search, the relaxations and the size correction", "known_error": "As it's run here, 23 levels of single acceptors were 0.20 eV from measured ones on average, or 48% of their mean depth, and mostly too deep. It gave no value for 1 more, which may be the harder ones. The tests of the method as it's run here weren't blind: the calculation, and our rules for which values count, were refined after results on those cases had been seen, though nothing was fitted to them. With earlier builds and no larger supercell, a blind test missed our pass mark on 15 acceptors, whose depths were 0.20 eV from measured ones on average (75% of the mean depth), and mostly too large. Localised holes have come out as much as 0.8 eV too deep, which for Zn in Ga₂O₃ was 108% of the measured depth. Formation energies were checked only for 8 interstitial 3d metals in Si, and were 0.43 eV (16%) from measured ones on average, and mostly too low.", "formation_energies": "They are VASP's, all lowered by 0.11 eV, which is our DFT code's difference from it on single points at a charge of −1, each with its own elements. That is because VASP's PAW files here are lighter."}, "values": {"host_band_gap_in_HSE06_eV": 5.23, "stable_charges": [3, 2, 1, 0, -1], "transition_levels": [{"charges": "+3/+2", "above_valence_band_eV": 0.02, "below_conduction_band_eV": 5.21}, {"charges": "+2/+1", "above_valence_band_eV": 0.07, "below_conduction_band_eV": 5.16}, {"charges": "+1/0", "above_valence_band_eV": null, "below_conduction_band_eV": null}, {"charges": "0/-1", "rests_on": "the carrier's orbital in the distorted cell without it, which avoids self-interaction", "above_valence_band_eV": 1.79, "below_conduction_band_eV": 3.44, "kind": "hole localised at the defect"}], "formation_energy_with_fermi_level_at_valence_band_top_eV": {"+5": 2.68, "+3": 2.67, "+2": 2.69, "+1": 2.76, "0": 3.5, "-1": 5.29}, "formation_energy_with_fermi_level_in_mid_gap_eV": 2.68, "growth_for_these_energies": {"favours_the_defect": "most", "chemical_potentials_from_elements_at_0_K_eV": {"C": 0.0, "N": -1.3}, "in_equilibrium_with": ["elemental C", "elemental Ga", "solid GaN from the Materials Project"]}, "unpaired_electrons": {"+3": 0, "+2": 3, "+1": 2, "0": 1, "-1": 0}}, "bader_charges": {"method": "Bader's partition of r²SCAN's density in our DFT code, on VASP's structures and spins, in units of e. They are usually much smaller than formal charges.", "by_the_cell's_charge": {"+3": {"guest": 0.56, "atom_that_it_replaces": -2.3, "nearest_neighbours": [{"element": "N", "count": 1, "in_the_perfect_crystal": -2.29}]}, "+2": {"guest": -1.54, "atom_that_it_replaces": -2.3, "nearest_neighbours": [{"element": "Ga", "count": 1, "mean_charge": 1.6, "in_the_perfect_crystal": 1.65}, {"element": "Al", "count": 3, "mean_charge": 2.47, "in_the_perfect_crystal": 2.5}]}, "+1": {"guest": -1.88, "atom_that_it_replaces": -2.3, "nearest_neighbours": [{"element": "Ga", "count": 1, "mean_charge": 1.59, "in_the_perfect_crystal": 1.65}, {"element": "Al", "count": 3, "mean_charge": 2.48, "in_the_perfect_crystal": 2.5}]}, "−1": {"guest": -2.74, "atom_that_it_replaces": -2.3, "nearest_neighbours": [{"element": "Ga", "count": 1, "mean_charge": 1.52, "in_the_perfect_crystal": 1.65}, {"element": "Al", "count": 3, "mean_charge": 2.47, "in_the_perfect_crystal": 2.5}]}}}, "second_code": {"method": "Our DFT code repeated the stable states in r²SCAN as single points on VASP's structures and spins, with its own PAW files and its own energies of the elements. It then searched each for a lower electronic state, with the spin free and the atoms held. The structures, the band edges, any change in a larger supercell and any hydrogen-like estimate are taken from the first calculation, so those aren't checked. For a localised carrier only the closed shell at its structure was repeated, since its energy is taken from that.", "levels_above_valence_band": {"(+3/+2)": {"VASP_eV": 0.02, "dft_eV": 0.13, "difference_as_percent_of_the_gap": 2.1}, "(+2/+1)": {"VASP_eV": 0.07, "dft_eV": 0.1, "difference_as_percent_of_the_gap": 0.6}, "(0/−1)": {"VASP_eV": 1.79, "dft_eV": 1.77, "difference_as_percent_of_the_gap": -0.3}}, "formation_energy_from_the_elements_in_mid_gap": {"VASP_eV": 4.09, "dft_eV": 3.98, "difference_as_percent": -2.8}, "search_by_charge": {"+3": "It found no state more than 0.05 eV lower.", "+2": "It found no state more than 0.05 eV lower.", "+1": "It found no state more than 0.05 eV lower.", "−1": "It found no state more than 0.05 eV lower."}}}, "HSE06": {"method": {"name": "HSE06 supercell at one k-point, with the atoms relaxed from where r²SCAN left them after a search in PBEsol, and corrected for its size, with r²SCAN's changes of energy in a larger supercell of 128 atoms", "program": "Our DFT code, after the semilocal runs in VASP 6.6.1, with our own scripts for the search, the relaxations and the size correction", "known_error": "As it's run here, 22 levels of single acceptors were 0.12 eV from measured ones on average, or 29% of their mean depth. It gave no value for 2 more, which may be the harder ones. The tests of the method as it's run here weren't blind: the calculation, and our rules for which values count, were refined after results on those cases had been seen, though nothing was fitted to them. It usually binds a localised hole less deeply than the study in r²SCAN does."}, "values": {"host_band_gap_eV": 5.23, "stable_charges": [3, 1, 0, -1], "transition_levels": [{"charges": "+3/+1", "above_valence_band_eV": 0.22, "below_conduction_band_eV": 5.01}, {"charges": "+1/0", "above_valence_band_eV": 0.61, "below_conduction_band_eV": 4.62}, {"charges": "0/-1", "above_valence_band_eV": 1.53, "below_conduction_band_eV": 3.7}], "capture_of_a_carrier": {"charge_before": 0, "captures": "electron", "zero_phonon_line_eV": 3.7, "relaxation_energy_eV": 0.73, "mean_phonon_energy_meV": 73, "huang_rhys_factor": 9.9, "classical_barrier_to_nonradiative_capture_eV": 3.04, "emission_peak_if_radiative_eV": 2.97, "emission_width_at_300_K_eV": 0.58}}}, "DD-RSH-CAM": {"method": {"name": "DD-RSH-CAM supercell at one k-point, with the atoms relaxed from where r²SCAN left them after a search in PBEsol, and corrected for its size, with r²SCAN's changes of energy in a larger supercell of 128 atoms", "program": "Our DFT code, after the semilocal runs in VASP 6.6.1, with our own scripts for the search, the relaxations and the size correction", "known_error": "As it's run here, 20 levels of single acceptors were 0.53 eV from measured ones on average, or 122% of their mean depth, and mostly too deep. We count that as a miss. It gave no value for 4 more, which may be the harder ones. The tests of the method as it's run here weren't blind: the calculation, and our rules for which values count, were refined after results on those cases had been seen, though nothing was fitted to them. Localised holes have come out over 1 eV too deep, which for Li in MgO is over 150% of the measured depth."}, "values": {"host_band_gap_eV": 5.99, "stable_charges": [5, 4, 3, 1, 0, -1], "further_charges_may_be_stable": true, "transition_levels": [{"charges": "+5/+4", "above_valence_band_eV": 0.42, "below_conduction_band_eV": 5.56}, {"charges": "+4/+3", "above_valence_band_eV": 0.63, "below_conduction_band_eV": 5.35}, {"charges": "+3/+1", "above_valence_band_eV": 0.84, "below_conduction_band_eV": 5.15}, {"charges": "+1/0", "above_valence_band_eV": 1.19, "below_conduction_band_eV": 4.8}, {"charges": "0/-1", "above_valence_band_eV": 2.13, "below_conduction_band_eV": 3.86}], "capture_of_a_carrier": {"charge_before": 0, "captures": "electron", "zero_phonon_line_eV": 3.86, "relaxation_energy_eV": 0.79, "mean_phonon_energy_meV": 75, "huang_rhys_factor": 10.5, "classical_barrier_to_nonradiative_capture_eV": 2.97, "emission_peak_if_radiative_eV": 3.07, "emission_width_at_300_K_eV": 0.61}}}}, "formation_energy_from_the_elements_in_mid_gap": {"about": "The guest comes from its element at 0 K, and any atom that it replaces returns to its own, so no compound limits their chemical potentials. The Fermi level is in the middle of HSE06's gap, and each method has its own lowest charge there. The elements have r²SCAN's structures and magnetic orders in each method, but for weak moments and moves worth under 0.05 eV, and any change that r²SCAN found in a larger supercell is added in each. Unless it's noted otherwise, the r²SCAN and rev-vdW-DF2 values are VASP's, shifted by our DFT code's difference from it on single points in r²SCAN. The HSE06 value comes from the same code and supercells as its levels, with no dispersion forces. The rev-vdW-DF2 value comes from single points in VASP on r²SCAN's structures and spins, at each charge within 0.5 eV of the lowest in r²SCAN. HSE06's and rev-vdW-DF2's formation energies haven't been checked against measurements.", "r²SCAN": {"program": "VASP, shifted towards our DFT code", "charge": -1, "energy_eV": 3.98}, "HSE06": {"program": "our DFT code", "charge": -1, "energy_eV": 3.8, "by_charge_with_fermi_level_at_valence_band_top_eV": {"+3": 3.83, "+1": 4.27, "0": 4.88, "−1": 6.41}}, "rev-vdW-DF2": {"program": "VASP, shifted towards our DFT code", "charge": -1, "energy_eV": 3.84}, "agreement": {"on_the_sign": "they agree", "spread_eV": 0.18, "spread_as_percent_of_the_mean_size": 5}}, "explaining_quantities": {"about": "These are for the first supercell, and the charges that came out stable, except those whose energy is only an estimate. Each functional relaxes from the last one's structure, and stops once it's predicted to gain under 8 meV more (16 in r²SCAN, after its first step), so distances may be a few hundredths of an Å off its own minimum, or still the last one's. One k-point can split bonds that should be equal, by as much as 6% for a soft centre in a narrow gap, and so a splitting of that size doesn't show a real distortion. A guest's move off its site may be false too. Orbitals are Kohn–Sham ones at the supercell's one k-point, which misses the band edges, and count from that functional's own valence-band top with no correction for the cell's charge, so they aren't transition levels. The nearest atoms needn't all be bonded.", "host_band_edges_on_r²SCAN's_structure_with_the_mean_potentials_aligned": {"r²SCAN": {"valence_band_top_eV": 0.0, "conduction_band_bottom_eV": 4.48}, "HSE06": {"valence_band_top_eV": -0.63, "conduction_band_bottom_eV": 4.59}}, "host_static_permittivity_in_r²SCAN_principal_values": [8.0, 8.0, 9.3], "r²SCAN": {"moments_and_shares": "within VASP's atomic spheres", "nearest_atoms_of_the_replaced_atom_Å": {"Al": [1.89, 1.89, 1.89], "Ga": [1.95]}, "by_charge": {"+3": {"nearest_atoms_Å": {"N": [2.6], "Al": [1.92, 2.45]}, "guest_off_its_site_Å": 2.22, "largest_move_of_a_host_atom_Å": 0.89, "the_cell's_moment_μB": 0, "highest_filled_orbital": {"eV": 0.23, "percent_on_the_guest": 6}, "lowest_empty_orbital": {"eV": 2.41, "percent_on_the_guest": 45}}, "+2": {"nearest_atoms_Å": {"Al": [2.06, 2.06, 2.08], "Ga": [2.07]}, "guest_off_its_site_Å": 0.03, "largest_move_of_a_host_atom_Å": 0.18, "the_cell's_moment_μB": 3, "moment_on_the_guest_μB": 0.86, "highest_filled_orbital": {"eV": -0.22, "percent_on_the_guest": 2}, "lowest_empty_orbital": {"eV": 0.35, "percent_on_the_guest": 36}}, "+1": {"nearest_atoms_Å": {"Al": [1.96, 2.03, 2.03], "Ga": [2.08]}, "guest_off_its_site_Å": 0.05, "largest_move_of_a_host_atom_Å": 0.14, "the_cell's_moment_μB": 2, "moment_on_the_guest_μB": 0.6, "highest_filled_orbital": {"eV": -0.08, "percent_on_the_guest": 29}, "lowest_empty_orbital": {"eV": 0.82, "percent_on_the_guest": 42}}, "0": {"nearest_atoms_Å": {"Al": [1.94, 1.96, 1.98], "Ga": [1.95]}, "guest_off_its_site_Å": 0.05, "largest_move_of_a_host_atom_Å": 0.09, "percent_of_the_trapped_carrier_on_the_guest": 46}, "-1": {"no_atom_moved_in_this_functional": true, "nearest_atoms_Å": {"Al": [1.89, 1.9, 1.89], "Ga": [1.92]}, "guest_off_its_site_Å": 0.02, "largest_move_of_a_host_atom_Å": 0.07, "the_cell's_moment_μB": 0, "highest_filled_orbital": {"eV": 0.72, "percent_on_the_guest": 39}, "lowest_empty_orbital": {"eV": 5.55, "percent_on_the_guest": 2}}}}, "HSE06": {"moments_and_shares": "Hirshfeld's and Voronoi's, in our DFT code", "nearest_atoms_of_the_replaced_atom_Å": {"Al": [1.89, 1.89, 1.89], "Ga": [1.95]}, "by_charge": {"+3": {"nearest_atoms_Å": {"N": [2.62], "Al": [1.95, 2.46]}, "guest_off_its_site_Å": 2.27, "largest_move_of_a_host_atom_Å": 0.87, "the_cell's_moment_μB": 0, "highest_filled_orbital": {"eV": 0.45, "percent_on_the_guest": 5}, "lowest_empty_orbital": {"eV": 3.52, "percent_on_the_guest": 41}}, "+1": {"nearest_atoms_Å": {"Al": [1.97, 2.05, 2.05], "Ga": [2.12]}, "guest_off_its_site_Å": 0.07, "largest_move_of_a_host_atom_Å": 0.15, "the_cell's_moment_μB": 2, "moment_on_the_guest_μB": 0.97, "highest_filled_orbital": {"eV": -0.1, "percent_on_the_guest": 31}, "lowest_empty_orbital": {"eV": 1.66, "percent_on_the_guest": 50}}, "0": {"nearest_atoms_Å": {"Al": [1.94, 1.94, 1.98], "Ga": [2.01]}, "guest_off_its_site_Å": 0.04, "largest_move_of_a_host_atom_Å": 0.09, "the_cell's_moment_μB": 1, "moment_on_the_guest_μB": 0.47, "highest_filled_orbital": {"eV": 0.34, "percent_on_the_guest": 35}, "lowest_empty_orbital": {"eV": 1.98, "percent_on_the_guest": 46}}, "-1": {"nearest_atoms_Å": {"Al": [1.89, 1.89, 1.89], "Ga": [1.92]}, "guest_off_its_site_Å": 0.02, "largest_move_of_a_host_atom_Å": 0.06, "the_cell's_moment_μB": 0, "highest_filled_orbital": {"eV": 0.75, "percent_on_the_guest": 37}, "lowest_empty_orbital": {"eV": 6.33, "percent_on_the_guest": 1}}}}, "DD-RSH-CAM": {"moments_and_shares": "Hirshfeld's and Voronoi's, in our DFT code", "nearest_atoms_of_the_replaced_atom_Å": {"Al": [1.89, 1.89, 1.89], "Ga": [1.95]}, "by_charge": {"+5": {"nearest_atoms_Å": {"N": [2.72], "Al": [2.03, 2.4]}, "guest_off_its_site_Å": 1.97, "largest_move_of_a_host_atom_Å": 0.98, "the_cell's_moment_μB": 0, "highest_filled_orbital": {"eV": -0.3, "percent_on_the_guest": 0}, "lowest_empty_orbital": {"eV": 3.79, "percent_on_the_guest": 26}}, "+4": {"nearest_atoms_Å": {"N": [2.64], "Al": [1.96, 2.47]}, "guest_off_its_site_Å": 2.19, "largest_move_of_a_host_atom_Å": 0.92, "the_cell's_moment_μB": 1, "moment_on_the_guest_μB": 0.08, "highest_filled_orbital": {"eV": 0.97, "percent_on_the_guest": 8}, "lowest_empty_orbital": {"eV": 3.37, "percent_on_the_guest": 14}}, "+3": {"nearest_atoms_Å": {"N": [2.63], "Al": [1.95, 2.47]}, "guest_off_its_site_Å": 2.3, "largest_move_of_a_host_atom_Å": 0.86, "the_cell's_moment_μB": 0, "highest_filled_orbital": {"eV": 0.69, "percent_on_the_guest": 5}, "lowest_empty_orbital": {"eV": 4.59, "percent_on_the_guest": 40}}, "+1": {"nearest_atoms_Å": {"Al": [1.97, 2.07, 2.07], "Ga": [2.17]}, "guest_off_its_site_Å": 0.08, "largest_move_of_a_host_atom_Å": 0.18, "the_cell's_moment_μB": 2, "moment_on_the_guest_μB": 1.04, "highest_filled_orbital": {"eV": -0.05, "percent_on_the_guest": 34}, "lowest_empty_orbital": {"eV": 2.76, "percent_on_the_guest": 51}}, "0": {"nearest_atoms_Å": {"Al": [1.94, 1.95, 1.98], "Ga": [2.03]}, "guest_off_its_site_Å": 0.05, "largest_move_of_a_host_atom_Å": 0.1, "the_cell's_moment_μB": 1, "moment_on_the_guest_μB": 0.49, "highest_filled_orbital": {"eV": 0.45, "percent_on_the_guest": 39}, "lowest_empty_orbital": {"eV": 3.08, "percent_on_the_guest": 47}}, "-1": {"nearest_atoms_Å": {"Al": [1.9, 1.9, 1.9], "Ga": [1.94]}, "guest_off_its_site_Å": 0.02, "largest_move_of_a_host_atom_Å": 0.05, "the_cell's_moment_μB": 0, "highest_filled_orbital": {"eV": 0.89, "percent_on_the_guest": 39}, "lowest_empty_orbital": {"eV": 7.17, "percent_on_the_guest": 1}}}}}, "structure": {"host": {"relaxed_in": "r²SCAN", "relaxed_by": "our DFT code", "cell": {"a": 10.019, "b": 6.231, "c": 7.364, "beta": 132.87}, "sites": [["Ga", "2a", 0, 0, 0], ["Al", "2a", 0.0854, 0, 0.6667], ["Al", "2a", 0.5012, 0, 0.0005], ["Al", "2a", 0.5827, 0, 0.666], ["Al", "4b", 0.2511, 0.2502, 0.5008], ["Al", "4b", 0.3348, 0.2494, 0.1681], ["N", "2a", 0.3109, 0, 0.0007], ["N", "2a", 0.3929, 0, 0.6667], ["N", "2a", 0.8052, 0, 1], ["N", "2a", 0.8928, 0, 0.6602], ["N", "4b", 0.0613, 0.2506, 0.5008], ["N", "4b", 0.1471, 0.2548, 0.1709]], "starting_structure": "an ordered model of a disordered alloy, made by putting other elements into a structure from the Materials Project or the Crystallography Open Database and relaxing it with the learned potential PET-OMat"}, "defect_in_r²SCAN": {"supercell_vectors_Å": [[-5.009, -6.231, -5.396], [5.009, -6.231, 5.396], [-5.01, -6.231, 5.398]], "the_16_nearest_atoms_from_the_guest_by_charge_Å": {"+3": [["N", -1.19, -0.17, 0.14], ["Al", 1.9, -0.24, 0.11], ["Al", -1.64, 1.56, -0.92], ["N", 1.7, -0.2, 1.96], ["N", 1.72, -1.81, -0.85], ["Al", -1.63, -0.2, 2.11], ["Ga", -1.64, -1.97, -0.93], ["N", -0.86, 2.86, 0.1], ["N", -0.88, 1.36, -2.59], ["Al", 1.01, 3.01, 0.15], ["N", -0.87, 1.35, 2.75], ["Al", 1.0, 1.36, -2.72], ["Al", 1.03, 1.35, 2.81], ["N", -0.87, -1.76, -2.64], ["Al", 1.04, -1.77, -2.61], ["N", -0.9, -1.74, 2.8]], "+2": [["Al", -0.62, -1.71, 0.98], ["Al", -0.62, 1.71, 0.98], ["Ga", 2.07, 0.0, -0.01], ["Al", -0.63, 0.0, -1.98], ["N", -2.47, -1.53, 0.91], ["N", -2.47, 1.53, 0.91], ["Al", -3.08, 0.0, -0.01], ["N", -2.5, 0.0, -1.81], ["N", 0.04, -1.57, 2.71], ["N", 0.04, 1.57, 2.71], ["N", 0.04, -1.57, -2.71], ["N", 0.04, 1.57, -2.71], ["N", 0.04, -3.14, -0.02], ["N", 0.04, 3.14, -0.02], ["N", 2.54, 1.6, 0.92], ["N", 2.54, -1.6, 0.92]], "+1": [["Al", -0.55, 0.0, -1.89], ["Al", -0.55, -1.64, 1.06], ["Al", -0.55, 1.64, 1.06], ["Ga", 2.08, 0.0, 0.04], ["N", -2.45, 0.0, -1.76], ["Al", -3.02, 0.0, 0.04], ["N", -2.42, -1.52, 0.98], ["N", -2.42, 1.52, 0.98], ["N", 0.08, -3.11, 0.06], ["N", 0.08, -1.57, -2.68], ["N", 0.08, 3.11, 0.06], ["N", 0.08, 1.58, -2.68], ["N", 2.6, 0.0, -1.8], ["N", 2.58, 1.59, 0.98], ["N", 2.58, -1.59, 0.98], ["N", 0.08, 1.58, 2.8]], "0": [["Al", -0.6, 0.0, -1.84], ["Ga", 1.95, 0.06, 0.02], ["Al", -0.64, -1.56, 1.0], ["Al", -0.58, 1.6, 1.02], ["Al", -3.05, 0.01, 0.03], ["N", -2.46, 1.55, 0.97], ["N", -2.5, 0.02, -1.79], ["N", 0.02, -3.08, 0.05], ["N", -2.51, -1.52, 0.98], ["N", 0.04, -1.56, -2.69], ["N", 0.04, 1.58, -2.68], ["N", 0.03, 3.12, 0.05], ["N", 2.55, -1.55, 0.96], ["N", 0.03, -1.55, 2.76], ["N", 2.59, 0.02, -1.82], ["N", 2.58, 1.63, 0.98]], "-1": [["Al", -0.53, 1.57, 0.91], ["Al", -0.54, 0.0, -1.82], ["Al", -0.53, -1.57, 0.91], ["Ga", 1.92, 0.0, 0.0], ["Al", -2.96, 0.0, 0.01], ["N", -2.44, 1.55, 0.95], ["N", -2.44, -1.56, 0.95], ["N", -2.46, 0.0, -1.83], ["N", 0.08, 1.56, -2.73], ["N", 0.08, -1.56, -2.73], ["N", 0.08, -3.15, 0.01], ["N", 0.08, 3.15, 0.01], ["N", 0.08, 1.59, 2.73], ["N", 0.08, -1.59, 2.73], ["N", 2.63, 1.6, 0.93], ["N", 2.63, -1.6, 0.93]]}}}, "notes": {"on all the methods": ["Charges from +5 to −1 were calculated, in a supercell of 64 atoms whose images lie 9.6 Å apart. There, at one mean-value k-point, away from Γ, VASP relaxed 257 defect structures with PBEsol, and then, with r²SCAN, the best at each charge that the defect held. A relaxation stops, often at its first step in the second functional, once it is predicted to gain under 4 meV more in the first or 8 meV in the second (16 after its first step), and that gain is counted. One that runs out of steps may have up to 50 meV left. The size correction (after Kumagai and Oba) uses a static permittivity of 8.0 to 9.3 by axis. Of the structures in PBEsol, 52 began from random distortions on the reported site, at charges of +5, +4, +3, +2, +1, 0 and −1, and ten of these came to no usable end. Where PBEsol left other forms near the best there, the lowest few were relaxed in r²SCAN too. Last, ten in PBEsol began from the best structure of a nearby charge. That stage found no clearly lower state that is counted. Since the first supercell's size can decide between close structures, two more of them, at charges of +5 and +4, were relaxed in r²SCAN in a larger one too. So was one that came of relaxing a winner's structure at a nearby charge in the first supercell, at a charge of +3. For the charge +5 such a structure lies 0.31 eV (6% of HSE06's gap) below the earlier choice there, and 0.14 eV above it in the first supercell. It takes that one's place in both cells. For the charge +4 such a structure lies 0.29 eV (6% of HSE06's gap) below the earlier choice there, and 0.21 eV above it in the first supercell. It takes that one's place in both cells. For the charge +3 such a structure lies 0.21 eV (4% of HSE06's gap) below the earlier choice there, and 0.29 eV below it in the first supercell. It began from a structure that had won at +5, and takes the earlier one's place in both cells. A structure that was replaced didn't go on to the hybrids, in which it could be the lower. Each of three sites of N had its own search through the charges. The numbers here are for the site N3, on which the defect costs least in r²SCAN, to within 0.05 eV, at a charge of 0. Of the six sites that N has, only three were calculated.", "The levels on the other sites are only for information, and are from r²SCAN's energies in the first supercell, counted from HSE06's valence-band top. On N5 it costs 0.26 eV more in mid-gap, and has (+5/+1) at 0.15 eV; (+1/0) at 0.82 eV; (0/−1) at 1.80 eV.", "Only the nearest neighbours are listed, so longer bonds may be left out.", "An element's sites are numbered in the order in which the structure lists them.", "Every value leaves out spin–orbit coupling, which in r²SCAN hardly changes the host's gap.", "The host was relaxed with its symmetry kept. On a coarser k-mesh that both codes took, VASP's gap with the supercell's PAW files differs from our DFT code's in HSE06 by −0.008 eV (−0.2%), and in DD-RSH-CAM by −0.045 eV (−0.7%). The conduction-band bottom is set by our DFT code's gap, so depths below it from VASP's cells would change by as much against VASP's own.", "DD-RSH-CAM's share of exact exchange comes from the electronic permittivity in r²SCAN, and wasn't made self-consistent. Fitted to the screening in the random-phase approximation on r²SCAN's bands, its inverse range is 1.44 Å⁻¹.", "The search can still miss a lower structure. In 91 settled defects of a random sample, twelve further random starting structures at each charge that they held lowered the least energy at some Fermi level by over 0.1 eV in 11, in r²SCAN's first supercell. The median of those falls was 0.4 eV (17% of the gap), and the largest 1.9 eV. Counting unstable charges too, 27 of 424 states fell by over 0.1 eV. This record's values include no such further random structures.", "To scale any error here, 0.1 eV is 1.9% of this crystal's gap in HSE06. The tests and other runs of ours that the methods' notes cite mostly used earlier builds of the programs."], "on r²SCAN": ["Aligned by the mean electrostatic potential, HSE06's valence-band top lies 0.63 eV below r²SCAN's, and its conduction-band bottom 0.11 eV above r²SCAN's, whose gap is 4.48 eV with the supercell's settings. Unless it is said below, a deep level stays put while those edges move, so its depth changes by that edge's shift.", "With r²SCAN, VASP also relaxed the states that are stable or nearly so in a larger supercell, of 128 atoms whose images lie 11.8 Å apart, and corrected them likewise. That changed their energies by +0.19 eV at +5, +0.06 eV at +4, +0.10 eV at +3, +0.14 eV at +2, +0.12 eV at +1, +0.03 eV at 0, +0.01 eV at 0 with the hole trapped and +0.02 eV at −1. The results include those changes, while the structures and the relaxation that follows a capture are the first cell's. Any other charge takes the change of the nearest one that was repeated without a trapped carrier, or of that one's earlier structure where the larger cell chose another. Counting from the valence-band top, and with the structures that the larger cell chose, the first cell alone gave (+5/+2) at 0.02 eV; (+2/+1) at 0.09 eV; (+1/0) unsettled at 0.86 eV; (0/−1) at 1.78 eV.", "The level (+1/0) isn't settled, since if the localised hole comes out too deep, it comes out too near the valence band. The crossing (+1/−1) doesn't depend on that, and lies 1.27 eV above the valence-band top. At the level (0/−1) the hole is localised on a single C (one with 3 Al and 1 Ga neighbours). Its energy is taken from the orbital that it empties, in the distorted cell with that orbital filled, since r²SCAN would spread it out, and moves with the valence-band top from r²SCAN to HSE06.", "At a charge of −1, it has 3 Al at 1.89 Å and 1 Ga at 1.92 Å, where N had 3 Al at 1.89 Å and 1 Ga at 1.95 Å. At a charge of +1, with two unpaired electrons and 46% of the atoms' spin on one C, it has 3 Al at 1.96 to 2.03 Å and 1 Ga at 2.08 Å, where N had 3 Al at 1.89 Å and 1 Ga at 1.95 Å. At a charge of +2, with three unpaired electrons and 43% of the atoms' spin on one C, it has 3 Al at 2.07 Å and 1 Ga at 2.07 Å, where N had 3 Al at 1.89 Å and 1 Ga at 1.95 Å. At a charge of 0 the defect has the localised hole. 46% of its orbital is on one C, with 7% on one Al and 6% on one N nearby. The C's 3 bonds to Al, of 1.89 Å, lengthen by between 0.04 and 0.09 Å, and its bond to Ga, of 1.92 Å, lengthens by 0.03 Å.", "These energies put the crystal 2 meV per atom above its competing phases of other formulas, which is within the functional's error, so it is taken as level with them, which narrows the chemical potentials' range or fixes them.", "The following capture's numbers are only for information, and aren't settled, since the carrier is loosely trapped, and in an earlier test in GaN such a one's emission came out 0.8 eV too low, or 23% of its gap. At a charge of 0 the defect can capture an electron from the conduction-band bottom, which frees 3.44 eV. The atoms then move, by 1.2 amu^½ Å in mass-weighted distance, and give 0.70 eV to phonons, so the emission peaks at 2.73 eV. Of that relaxation, 0.24 eV is the correction for the cell's size, mostly for the ions' polarisation beyond it. The motion and its forces are only those within the cell. By the forces that set off that motion, the phonons' mean energy is 79 meV, and so the Huang–Rhys factor is 8.9. That makes the band 0.55 eV wide at half its height in the cold, and 0.58 eV at 300 K. The two states' parabolas cross 2.7 eV up, which is the classical barrier to capture without light. Any error in HSE06's gap passes into these energies.", "That near the valence-band top, and at so high a charge, (+3/+2) and (+2/+1) may not lie in the gap at all, given the error of the correction for the cell's size.", "These numbers aren't settled, and are only for information. Counted from the valence-band top, the runs put the level (+1/0) at 0.74 eV.", "N₂ is taken as no richer than at 1000 K and 1 bar, and all else is at 0 K.", "At a charge of +4, where it isn't stable, the last carriers may be the band's own, which only so small a cell holds near the defect. The size correction reaches 5.6 eV in the first supercell, so the energy at a charge of +5, +4 and +3 is less sure. The level (+3/+2) lies inside r²SCAN's own valence band, and would leave the gap if it moved with that edge to HSE06's. The level (+2/+1) lies inside r²SCAN's own valence band, and would leave the gap if it moved with that edge to HSE06's. In GaN, two holes that spread as far over their neighbours as this one still came out about 0.2 eV too deep, or 6% of its gap, in the larger supercell. The charge +2 is stable by only 0.02 eV, which is within this method's error, so it may not be stable at all. HSE06 often makes so wide a gap too narrow, by a few tenths of an eV or, in the widest, by over 2 eV, so levels may lie further from one edge or both than is given, and one just inside the true gap may be missed. The edges' error also passes into the formation energies of charged states, and of those with a shallow or localised carrier.", "The chemical potentials rest on energies at 0 K in r²SCAN, by our DFT code, of the elements, the host and any competing phases, each relaxed within its symmetry and searched for lower magnetic states in small cells. Those phases were picked from lists of known and predicted crystals by earlier calculations and learned potentials' estimates, so one may have been missed. Unmeasured cells that seem to be only the host with a little of the guest weren't counted.", "At a charge of +3 it has moved so far that it is really an interstitial beside a vacancy."], "on HSE06": ["Our DFT code then relaxed the perfect cell and nine of the defect's structures in HSE06, on the same lattice. The perfect cell's atoms moved by up to 0.01 Å, which gained 0.01 eV, and the defect's structures were given the same moves beforehand. The valence-band top and the gap of 5.23 eV are HSE06's by our DFT code for the crystal's own cell, whose atoms were relaxed likewise, but on a k-mesh and with its symmetry kept. That hardly changed the gap.", "At each structure's end our DFT code searched for a lower electronic state, with the net spin free. The atoms were held in that search, so it can miss a state that is lower only once they have moved. For the states that count it found none more than 0.03 eV lower.", "With r²SCAN, VASP also relaxed the states that are stable or nearly so in a larger supercell, of 128 atoms whose images lie 11.8 Å apart, and corrected them likewise. That changed their energies by +0.19 eV at +5, +0.06 eV at +4, +0.10 eV at +3, +0.14 eV at +2, +0.12 eV at +1, +0.01 eV at 0 and +0.02 eV at −1. HSE06 wasn't run in that cell, and its energies at those charges are given the same changes. Any other charge takes the change of the nearest one that was repeated without a trapped carrier, or of that one's earlier structure where the larger cell chose another. Where its own hole is spread and not trapped, that state takes the change of the one without it.", "As the Fermi level rises through the gap, the defect's charge goes from +3 to +1, then 0, then −1. (+3/+1) lies 0.22 eV above the valence-band top and 5.01 eV below the conduction-band bottom. It takes more than one electron at once (negative U), and there the charge +2 lies 0.45 eV higher. (+1/0) lies 0.61 eV above the valence-band top and 4.62 eV below the conduction-band bottom. (0/−1) lies 1.53 eV above the valence-band top and 3.70 eV below the conduction-band bottom.", "Counting from the valence-band top, the study from r²SCAN's energies, in the same gap, has (+3/+2) at 0.02 eV; (+2/+1) at 0.07 eV; (+1/0) unsettled at 0.74 eV; (0/−1) at 1.79 eV. That study's energy at a charge of 0 isn't plain r²SCAN's, whose self-interaction tends to spread a carrier. The trapped hole's energy is taken from its orbital, as calculated in the same structure without that carrier.", "At a charge of −1, it has 3 Al at 1.89 Å and 1 Ga at 1.92 Å, where N had 3 Al at 1.89 Å and 1 Ga at 1.95 Å. At a charge of 0, with one unpaired electron and 47% of the atoms' spin on one C, it has 3 Al at 1.94 to 1.98 Å and 1 Ga at 2.01 Å, where N had 3 Al at 1.89 Å and 1 Ga at 1.95 Å. At a charge of +1, with two unpaired electrons and 49% of the atoms' spin on one C, it has 3 Al at 1.97 to 2.05 Å and 1 Ga at 2.12 Å, where N had 3 Al at 1.89 Å and 1 Ga at 1.95 Å.", "The defect's own relaxation in HSE06 gained 0.10 eV at +5, 0.10 eV at +4, 0.10 eV at +3, 0.10 eV at +2, 0.03 eV at +1, 0.01 eV at 0 and 0.00 eV at −1. With self-interaction taken out, the study in r²SCAN traps a hole 1.79 eV from the valence-band top, at a charge of 0. Methods can differ by half an eV or more on such a carrier, even on one structure.", "At a charge of 0 the defect can capture an electron from the conduction-band bottom, which frees 3.70 eV. The atoms then move, by 1.3 amu^½ Å in mass-weighted distance, and give 0.73 eV to phonons, so the emission peaks at 2.97 eV. Of that relaxation, 0.24 eV is the correction for the cell's size, mostly for the ions' polarisation beyond it. The motion and its forces are only those within the cell. By the forces that set off that motion, the phonons' mean energy is 73 meV, and so the Huang–Rhys factor is 9.9. That makes the band 0.54 eV wide at half its height in the cold, and 0.58 eV at 300 K. The two states' parabolas cross 3.0 eV up, which is the classical barrier to capture without light. Any error in HSE06's gap passes into these energies. Stiff modes rule the phonons' mean energy, so the Huang–Rhys factor is a lower bound. This hybrid's light, as it's calculated here, wasn't checked against measurement.", "That near the valence-band top, and at so high a charge, (+3/+1) may not lie in the gap at all, given the error of the correction for the cell's size.", "HSE06 often makes so wide a gap too narrow, by a few tenths of an eV or, in the widest, by over 2 eV, so levels may lie further from one edge or both than is given, and one just inside the true gap may be missed.", "At a charge of +3 it has moved so far that it is really an interstitial beside a vacancy."], "on DD-RSH-CAM": ["Our DFT code then relaxed the perfect cell and nine of the defect's structures in DD-RSH-CAM, on the same lattice. The perfect cell's atoms moved by up to 0.01 Å, which gained 0.00 eV, and the defect's structures were given the same moves beforehand. The valence-band top and the gap of 5.99 eV are DD-RSH-CAM's by our DFT code for the crystal's own cell, whose atoms were relaxed likewise, but on a k-mesh and with its symmetry kept. That hardly changed the gap. DD-RSH-CAM's share of exact exchange falls from 100% at short range to 23% at long range, which is the inverse of the crystal's electronic permittivity, and is half way between at 0.3 Å.", "At each structure's end our DFT code searched for a lower electronic state, with the net spin free. The atoms were held in that search, so it can miss a state that is lower only once they have moved. For the states that count it found none more than 0.03 eV lower.", "With r²SCAN, VASP also relaxed the states that are stable or nearly so in a larger supercell, of 128 atoms whose images lie 11.8 Å apart, and corrected them likewise. That changed their energies by +0.19 eV at +5, +0.06 eV at +4, +0.10 eV at +3, +0.14 eV at +2, +0.12 eV at +1, +0.01 eV at 0 and +0.02 eV at −1. DD-RSH-CAM wasn't run in that cell, and its energies at those charges are given the same changes. Any other charge takes the change of the nearest one that was repeated without a trapped carrier, or of that one's earlier structure where the larger cell chose another. Where its own hole is spread and not trapped, that state takes the change of the one without it.", "As the Fermi level rises through the gap, the defect's charge goes from +5 to +4, then +3, then +1, then 0, then −1. (+5/+4) lies 0.42 eV above the valence-band top and 5.56 eV below the conduction-band bottom. (+4/+3) lies 0.63 eV above the valence-band top and 5.35 eV below the conduction-band bottom. (+3/+1) lies 0.84 eV above the valence-band top and 5.15 eV below the conduction-band bottom. It takes more than one electron at once (negative U), and there the charge +2 lies 0.52 eV higher. (+1/0) lies 1.19 eV above the valence-band top and 4.80 eV below the conduction-band bottom. (0/−1) lies 2.13 eV above the valence-band top and 3.86 eV below the conduction-band bottom.", "Counting from the valence-band top, the study from r²SCAN's energies, in HSE06's gap of 5.2 eV, has (+3/+2) at 0.02 eV; (+2/+1) at 0.07 eV; (+1/0) unsettled at 0.74 eV; (0/−1) at 1.79 eV. That puts (+3/+2) 5.21 eV, (+2/+1) 5.16 eV and (0/−1) 3.44 eV below HSE06's conduction-band bottom. That study's energy at a charge of 0 isn't plain r²SCAN's, whose self-interaction tends to spread a carrier. The trapped hole's energy is taken from its orbital, as calculated in the same structure without that carrier.", "At a charge of −1, it has 3 Al at 1.90 Å and 1 Ga at 1.94 Å, where N had 3 Al at 1.89 Å and 1 Ga at 1.95 Å. At a charge of 0, with one unpaired electron and 49% of the atoms' spin on one C, it has 3 Al at 1.94 to 1.98 Å and 1 Ga at 2.03 Å, where N had 3 Al at 1.89 Å and 1 Ga at 1.95 Å. At a charge of +1, with two unpaired electrons and 52% of the atoms' spin on one C, it has 3 Al at 1.97 to 2.07 Å and 1 Ga at 2.17 Å, where N had 3 Al at 1.89 Å and 1 Ga at 1.95 Å.", "The defect's own relaxation in DD-RSH-CAM gained 0.16 eV at +5, 0.15 eV at +4, 0.15 eV at +3, 0.22 eV at +2, 0.07 eV at +1, 0.02 eV at 0 and 0.01 eV at −1. With self-interaction taken out, the study in r²SCAN traps a hole 1.79 eV from the valence-band top, at a charge of 0. Methods can differ by half an eV or more on such a carrier, even on one structure.", "At a charge of 0 the defect can capture an electron from the conduction-band bottom, which frees 3.86 eV. The atoms then move, by 1.3 amu^½ Å in mass-weighted distance, and give 0.79 eV to phonons, so the emission peaks at 3.07 eV. Of that relaxation, 0.24 eV is the correction for the cell's size, mostly for the ions' polarisation beyond it. The motion and its forces are only those within the cell. By the forces that set off that motion, the phonons' mean energy is 75 meV, and so the Huang–Rhys factor is 11. That makes the band 0.57 eV wide at half its height in the cold, and 0.61 eV at 300 K. The two states' parabolas cross 3.0 eV up, which is the classical barrier to capture without light. Any error in DD-RSH-CAM's gap passes into these energies. Stiff modes rule the phonons' mean energy, so the Huang–Rhys factor is a lower bound. This hybrid's light, as it's calculated here, wasn't checked against measurement.", "At a charge of +5 the correction for the cell's size is 5.7 eV. It takes the charge as a point, and hasn't been tested here at so high a charge, so what rests on that state is less sure than usual.", "The charge +4 is stable by only 0.11 eV, which is within this method's error, so it may not be stable at all.", "No charge more positive than +5 was calculated, though it may reach one, so a level may be missing, and the formation energy too high.", "At a charge of +3 and +4 it has moved so far that it is really an interstitial beside a vacancy."]}, "run_times": ["HSE06 single point, with a search for lower states, in our DFT code, 2 runs (64 atoms): 95 to 145 s each on 8 vCPUs (Intel Xeon).", "HSE06 relaxation, with a search for lower states, in our DFT code, 10 runs (64 atoms): 83 to 905 s each on 8 vCPUs (AMD EPYC, Intel Xeon).", "HSE06 band edges of the host in our DFT code (16 atoms): 16 s on 16 vCPUs (AMD EPYC).", "HSE06 relaxation of the host's own cell in our DFT code (16 atoms): 155 s on 8 vCPUs (Intel Xeon).", "HSE06 band edges of the host in our DFT code (16 atoms): 84 s on 8 vCPUs (Intel Xeon).", "DD-RSH-CAM single point, with a search for lower states, in our DFT code, 2 runs (64 atoms): 87 to 205 s each on 8 vCPUs (Intel Xeon).", "DD-RSH-CAM relaxation, with a search for lower states, in our DFT code, 10 runs (64 atoms): 110 to 1,050 s each on 8 vCPUs (AMD EPYC, Intel Xeon).", "DD-RSH-CAM band edges of the host in our DFT code (16 atoms): 28 s on 16 vCPUs (AMD EPYC).", "DD-RSH-CAM relaxation of the host's own cell in our DFT code (16 atoms): 94 s on 8 vCPUs (AMD EPYC).", "DD-RSH-CAM band edges of the host in our DFT code (16 atoms): 79 s on 8 vCPUs (AMD EPYC).", "HSE06 single point of a reference in our DFT code, 2 runs (2 to 4 atoms): 8 to 26 s each on 8 vCPUs (AMD EPYC).", "r²SCAN single point, with a search for lower states, in our DFT code, 6 runs (64 atoms): 23 to 108 s each on 8 vCPUs (AMD EPYC, Intel Xeon).", "r²SCAN single point of a reference in our DFT code, 2 runs (2 to 4 atoms): 3 to 4 s each on 8 vCPUs (AMD EPYC)."]}